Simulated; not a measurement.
{"reaction": "[Ce(H₂O)₈]³⁺ + CO₃²⁻ ⇌ [Ce(CO₃)(H₂O)₇]⁺ + H₂O", "what": "Binding of CO₃²⁻, to give Ce(III) with 1 × carbonate, at a net charge of +1", "ligand": {"name": "carbonate", "as_a_neutral_molecule": "H₂CO₃", "SMILES_without_its_movable_protons,_and_with_its_donors_numbered": "[O-:1]C([O-:2])=[O:3]"}, "about": "An equilibrium in water at 25 °C and infinite dilution, of the sort that decides what wet etches, cleans and polishes dissolve and keep in solution. A complex here has one central atom, and is given in its lowest form found, with whatever number of bound waters that has. Ions and ligands are crossed to fill series, so many of these species would really precipitate, polymerise or react further, or form too slowly to be seen, and none of that is considered.", "series": ["Binding of CO₃²⁻, to give M(III) with 1 × carbonate, at a net charge of +1", "Binding of L, with a charge of −2, to give Ce(III) with 1 × L, at a net charge of +1", "Binding of CO₃²⁻, to give Ce(III) with n × carbonate, at a net charge of +3 − 2n"], "method": {"solvent": "There are two models of the water, both inside a continuum. The fuller one gives each solute 12 explicit outer waters, beyond any that are bound to its centre. The other has no outer waters. The continuum has no hydrogen bonds, and hydrates small or highly charged ions too weakly, so without outer waters a reaction that neutralises charge is often too favourable by many powers of ten.", "structures": "The learned potential OrbMol-v2, with a cheap continuum and corrections from DFT, searched the number of bound waters, the donors, the protons' places, the shape and the conformation. The lowest forms were then relaxed in B3LYP-D4 by PySCF, in C-PCM water with SMD's radii, with def2-SVP on H to F, def2-TZVP on heavier atoms (less the main groups' f functions), and diffuse functions on N, chalcogens and halogens. They were ranked by their free energy in ωB97M-V, the main method, less 8 kJ/mol for each bound water, which is our estimate of its gain from outer waters. The lowest was given outer waters, as were any close second and any likely form with one or two more bound waters, which may last only among outer ones. The lowest of those was then taken, by that method and the potential's vibrations, or by DFT's own where those were in doubt. It's used in every method. The model with no outer waters uses the form from which that cluster was begun, which needn't be its own lowest. Except under its clusters, a species is described below as it is with no outer waters.", "outer_waters": "The learned potential searched about 250 arrangements of the outer waters on that form, and B3LYP-D4 relaxed the whole of the likeliest cluster in which the solute keeps its protons and ligands. Its vibrations are from one-sided differences of DFT's forces, less the potential's estimate of their anharmonic error. A solute X has the chemical potential of X(H₂O)₁₂, less that of (H₂O)₁₂ at a twelfth of the liquid's concentration. One minimum so stands for the liquid's many arrangements. Bound waters may come off as it relaxes, which leaves more than 12 outer ones, and those further ones are subtracted at water's own chemical potential. The solute's conformation isn't searched again among the waters, so it may keep an inner hydrogen bond that they would really open. A free ligand, or an ion with only water's ligands, usually has the mean of two or three independent searches. Any CCSD(T) value with outer waters is ωB97M-V's, plus what CCSD(T) changes in the reaction without them, in which each proton is for this counted as H₃O⁺ less H₂O. There is none if a species has another form among the waters.", "free_energies": "All methods share the terms for nuclear motion: a rigid rotor with B3LYP-D4's unscaled harmonic vibrations, from differences of its forces, with Grimme's free-rotor entropy for modes under about 100 cm⁻¹. Small imaginary wavenumbers, which waters' nearly free turns often give, count as real. The terms include the spin's multiplicity and the symmetry number, which for a complex and its clusters is that of its donors on the nearest ideal polyhedron, halved if it's chiral and its ligand isn't. A linear complex has the whole molecule's, if that is larger. Other forms, conformers and orbital degeneracy aren't counted. Solutes are at 1 mol/L, and water is the pure liquid.", "stand_ins": "So it searched again, with a closed-shell element standing in for the centre, for the forms and outer waters of [Ce(H₂O)₈]³⁺, and for the forms and outer waters of [Ce(CO₃)(H₂O)₇]⁺. DFT relaxed both results with the real element, and the second was taken if it was clearly lower or a new form.", "energies": "Final energies are single points by PySCF, in the def2-TZVPD basis with density fitting, in SMD's continuum of water at 25 °C, with SMD18's radii for Br and I and at least 2 Å for each metal. Elements past Kr have def2's scalar-relativistic core potentials, and there is no other relativity, no spin–orbit coupling and no counterpoise correction. The second continuum is C-PCM, with 1.2 times the van der Waals radii (1.32 Å for H, and at least 2.4 Å for metals) and no surface tensions. The values in a vacuum are on the same structures. There most ions with two or more negative charges don't bind their last electrons, which only the basis holds in. Ce has def2-TZVP, with no diffuse functions. Open shells are unrestricted. Several fillings of the centre's open shell were tried where its levels lie close. ", "water": "With outer waters, a water molecule's chemical potential is the step from (H₂O)₁₂ to (H₂O)₁₃, by the means of about 16 searches of each. Without them, it's that of one molecule in the continuum, at 55.34 mol/L.", "properties": "Charges, spins and Wiberg's bond orders are of ωB97M-V's orbitals in SMD, in intrinsic atomic orbitals that are built on the free atoms' Hartree–Fock orbitals. The frontier levels are that calculation's too, where the lowest empty one is often a diffuse state, and the dipole is about the centre of mass.", "tests": "Of 464 species that were searched again with twice the starts, 13 came out over 14 kJ/mol lower with outer waters, which is 2.5 powers of ten in a constant, and 13 as much higher. The largest fall was 25 kJ/mol. Of 925 searches of outer waters on ions that had several, 1 ended over 25 kJ/mol above their middle one, or the lower of two. Such a stray is left out, but wouldn't be noticed in a complex with a ligand, which nearly always has only one. In 189 reactions with no outer waters, ωB97M-V/def2-QZVPPD was 2.9 kJ/mol from the main method on average (4.2% of their free energies' mean size). In 189 reactions with no outer waters, ωB97M-V by Psi4 was 0.9 kJ/mol from the main method on average (1.3% of their free energies' mean size).", "runs": "The runs below include those on rival forms, whose warnings needn't apply to the forms that are used."}, "results": [{"model": "with 12 outer waters", "equation": "[Ce(H₂O)₈]³⁺ + CO₃²⁻ ⇌ [Ce(CO₃)(H₂O)₇]⁺ + H₂O", "known_error": "Against 553 binding constants that were measured, or follow from measured constants, ωB97M-V's values with 12 outer waters were 2.5 powers of ten off on average (50% of their mean size), with a mean error of +1.8. The other methods' average misses were: PBE0-D3(BJ) 3.3, r²SCAN-D4 2.9, CCSD(T) 2.5 (on 131). Between like-charged cases that differ only in the ion or the ligand, the 2741 changes were off by 67% of their measured mean size, and 92% of the 1754 of a power of ten or more had the right sign. Within one oxidation state, the 2708 changes were off by 67% of their measured mean size, and 92% of the 1736 of a power of ten or more had the right sign. The check of ωB97M-V, whose marks were 2 powers of ten, 50% and 85%, was missed. For the 172 with a ligand that we class, like this one, as binding by two donors, the mean error was +2.3, with a standard deviation of 1.8. For the 22 with this case's charges, the mean error was +1.6, with a standard deviation of 1.7. For the 12 with this ion, the mean error was +1.8, with a standard deviation of 2.0. For the 5 with this ligand, the mean error was +3.2, with a standard deviation of 1.6.", "scatter": "Independent searches of one solute's outer waters scatter by about 6 kJ/mol, which here is a standard deviation of about 1.4 in the value.", "log₁₀ K of binding": {"ωB97M-V": 10.5, "PBE0-D3(BJ)": 10.0, "r²SCAN-D4": 10.8}, "agreement": "The 3 methods agree in sign, and span 0.8, or 8% of ωB97M-V's value. They share the structures and the model of the water, whose errors aren't in that spread."}, {"model": "with no outer waters", "equation": "[Ce(H₂O)₈]³⁺ + CO₃²⁻ ⇌ [Ce(CO₃)(H₂O)₇]⁺ + H₂O", "known_error": "Against 553 binding constants that were measured, or follow from measured constants, ωB97M-V's values with no outer waters were 9.3 powers of ten off on average (185% of their mean size), with a mean error of +9.3. The other methods' average misses were: PBE0-D3(BJ) 10.0, r²SCAN-D4 10.1, LC-ωPBE-D3(BJ) 10.4, CCSD(T) 9.1 (on 188). Between like-charged cases that differ only in the ion or the ligand, the 2741 changes were off by 121% of their measured mean size, and 93% of the 1754 of a power of ten or more had the right sign. Within one oxidation state, the 2708 changes were off by 120% of their measured mean size, and 93% of the 1736 of a power of ten or more had the right sign. The check of ωB97M-V, whose marks were 2 powers of ten, 50% and 85%, was missed. For the 172 with a ligand that we class, like this one, as binding by two donors, the mean error was +9.8, with a standard deviation of 4.6. For the 22 with this case's charges, the mean error was +14.4, with a standard deviation of 6.3. For the 12 with this ion, the mean error was +8.8, with a standard deviation of 4.4. For the 5 with this ligand, the mean error was +12.5, with a standard deviation of 2.1.", "log₁₀ K of binding": {"ωB97M-V": 18.4, "PBE0-D3(BJ)": 18.0, "r²SCAN-D4": 20.2, "LC-ωPBE-D3(BJ)": 17.2}, "agreement": "The 4 methods agree in sign, and span 3.0, or 16% of ωB97M-V's value. They share the structures and the model of the water, whose errors aren't in that spread.", "in_another_continuum": {"ωB97M-V in C-PCM": 34.6}}], "free_energy's_parts_kJ_per_mol": {"ωB97M-V energy in a vacuum": -2449.6, "ωB97M-V SMD solvation": 2326.2, "B3LYP-D4 nuclear motion, with spin and symmetry": 18.6, "total with no outer waters": -104.8, "ωB97M-V change to the model with outer waters": 44.7, "total with 12 outer waters": -60.1}, "species": [{"species": "[Ce(H₂O)₈]³⁺", "spin": "doublet", "spins_tried": ["doublet"], "ωB97M-V_⟨S²⟩": 0.75, "coordination_number": 8, "shape": "square antiprismatic", "bonds_to_the_centre": [{"donor": "H₂O", "B3LYP-D4_lengths_Å": [2.553, 2.557, 2.558, 2.562, 2.57, 2.571, 2.587, 2.587], "ωB97M-V_bond_orders": [0.32, 0.32, 0.32, 0.32, 0.31, 0.31, 0.3, 0.3]}], "ωB97M-V_charges_e": {"Ce": 1.59, "H₂O, on average": 0.18}, "ωB97M-V_spin_on_the_centre": 1.0, "most_positive_proton": {"on": "O", "ωB97M-V_charge_e": 0.432, "B3LYP-D4_bond_length_Å": 0.971}, "ωB97M-V_levels_eV": {"highest filled": -9.406, "lowest empty": 0.148}, "ωB97M-V_dipole_D": 0.64, "ωB97M-V_SMD_solvation_energy_kJ_per_mol": -1853.2, "B3LYP-D4_zero_point_energy_kJ_per_mol": 493.0, "symmetry_number": 8, "searched": {"relaxations by the learned potential": 528, "constitutions ranked by DFT": 22, "forms that DFT began to relax": 13}, "other_forms": [{"form": "[Ce(H₂O)₉]³⁺", "spin": "doublet", "shape": "tricapped trigonal prismatic", "donors": {"H₂O": 9}, "free_energy_above_it_with_no_outer_waters_kJ_per_mol": {"ωB97M-V": -2.5, "PBE0-D3(BJ)": 3.0, "r²SCAN-D4": -5.6, "LC-ωPBE-D3(BJ)": 4.5}}, {"form": "[Ce(H₂O)₇]³⁺", "spin": "doublet", "shape": "capped octahedral", "donors": {"H₂O": 7}, "free_energy_above_it_with_no_outer_waters_kJ_per_mol": {"ωB97M-V": 10.2, "PBE0-D3(BJ)": 6.1, "r²SCAN-D4": 14.4, "LC-ωPBE-D3(BJ)": 4.2}}], "forms_compared_with_outer_waters": {"about": "Each is from its own search, and as DFT left it. ", "forms": [{"form": "[Ce(H₂O)₈]³⁺", "spin": "doublet", "shape": "square antiprismatic", "donors": {"H₂O": 8}}, {"form": "[Ce(H₂O)₉]³⁺", "spin": "doublet", "shape": "capped square antiprismatic", "donors": {"H₂O": 9}}]}, "its_clusters_with_outer_waters": [{"hydrogen_bonds_given_to_the_outer_waters": 15, "hydrogen_bonds_taken_from_them": 6, "ωB97M-V_charge_on_them_e": 0.63, "B3LYP-D4_bonds_to_the_centre_Å": {"H₂O": [2.527, 2.54, 2.597, 2.598, 2.6, 2.601, 2.615, 2.618]}, "ωB97M-V_chemical_potential_less_that_with_no_outer_waters_kJ_per_mol": -4.1}, {"hydrogen_bonds_given_to_the_outer_waters": 15, "hydrogen_bonds_taken_from_them": 2, "ωB97M-V_charge_on_them_e": 0.85, "B3LYP-D4_bonds_to_the_centre_Å": {"H₂O": [2.527, 2.531, 2.538, 2.554, 2.568, 2.568, 2.625, 2.665]}, "ωB97M-V_chemical_potential_less_that_with_no_outer_waters_kJ_per_mol": -20.2}]}, {"species": "CO₃²⁻", "spin": "singlet", "ωB97M-V_most_negative_donor's_charge_e": -0.93, "ωB97M-V_levels_eV": {"highest filled": -8.103, "lowest empty": 1.216}, "ωB97M-V_dipole_D": 0.0, "ωB97M-V_SMD_solvation_energy_kJ_per_mol": -1076.3, "B3LYP-D4_zero_point_energy_kJ_per_mol": 35.7, "symmetry_number": 6, "searched": {"relaxations by the learned potential": 132, "constitutions ranked by DFT": 1, "forms that DFT began to relax": 3}, "its_clusters_with_outer_waters": [{"hydrogen_bonds_given_to_the_outer_waters": 0, "hydrogen_bonds_taken_from_them": 8, "ωB97M-V_charge_on_them_e": -0.66, "ωB97M-V_chemical_potential_less_that_with_no_outer_waters_kJ_per_mol": -55.6}, {"hydrogen_bonds_given_to_the_outer_waters": 0, "hydrogen_bonds_taken_from_them": 8, "ωB97M-V_charge_on_them_e": -0.66, "ωB97M-V_chemical_potential_less_that_with_no_outer_waters_kJ_per_mol": -47.8}, {"hydrogen_bonds_given_to_the_outer_waters": 0, "hydrogen_bonds_taken_from_them": 7, "ωB97M-V_charge_on_them_e": -0.65, "ωB97M-V_chemical_potential_less_that_with_no_outer_waters_kJ_per_mol": -48.0}]}, {"species": "[Ce(CO₃)(H₂O)₇]⁺", "spin": "doublet", "spins_tried": ["doublet"], "ωB97M-V_⟨S²⟩": 0.75, "coordination_number": 9, "shape": "capped square antiprismatic", "bonds_to_the_centre": [{"donor": "O of CO₃", "B3LYP-D4_lengths_Å": [2.428, 2.459], "ωB97M-V_bond_orders": [0.45, 0.42]}, {"donor": "H₂O", "B3LYP-D4_lengths_Å": [2.616, 2.626, 2.636, 2.64, 2.641, 2.666, 2.669], "ωB97M-V_bond_orders": [0.28, 0.27, 0.27, 0.26, 0.26, 0.25, 0.25]}], "ωB97M-V_charges_e": {"Ce": 1.42, "CO₃": -1.45, "H₂O, on average": 0.15}, "ωB97M-V_spin_on_the_centre": 1.01, "most_positive_proton": {"on": "O", "ωB97M-V_charge_e": 0.426, "B3LYP-D4_bond_length_Å": 0.97}, "ωB97M-V_levels_eV": {"highest filled": -8.591, "lowest empty": 0.295}, "ωB97M-V_dipole_D": 25.17, "ωB97M-V_SMD_solvation_energy_kJ_per_mol": -572.5, "B3LYP-D4_zero_point_energy_kJ_per_mol": 474.2, "symmetry_number": 1, "searched": {"relaxations by the learned potential": 845, "constitutions ranked by DFT": 115, "forms that DFT began to relax": 34}, "other_forms": [{"form": "[Ce(CO₃)(H₂O)₆]⁺", "spin": "doublet", "shape": "dodecahedral", "donors": {"O of CO₃": 2, "H₂O": 6}, "free_energy_above_it_with_no_outer_waters_kJ_per_mol": {"ωB97M-V": 0.1, "PBE0-D3(BJ)": -5.6, "r²SCAN-D4": 1.9, "LC-ωPBE-D3(BJ)": -6.8}}, {"form": "[Ce(HCO₃)(OH)(H₂O)₅]⁺", "spin": "doublet", "shape": "capped trigonal prismatic", "donors": {"O of HCO₃": 1, "H₂O": 5, "OH": 1}, "the_ligands'_movable_protons_are_on": {"O": 1}, "free_energy_above_it_with_no_outer_waters_kJ_per_mol": {"ωB97M-V": 23.1, "PBE0-D3(BJ)": 13.2, "r²SCAN-D4": 23.5, "LC-ωPBE-D3(BJ)": 16.5}}], "B3LYP-D4_harmonic_wavenumbers_cm⁻¹": "54i 29 44 58 60 69 78 83 87 93 96 106 112 121 128 132 133 135 137 143 154 158 184 188 193 208 209 221 234 235 255 284 285 295 302 318 321 326 374 377 386 389 392 408 410 679 719 845 1067 1306 1524 1562 1566 1566 1568 1570 1570 1574 3752 3754 3758 3759 3759 3760 3764 3832 3834 3837 3838 3838 3839 3842", "B3LYP-D4_atoms_Å": "Ce 0.000 0.000 0.000; O -2.058 -0.305 -1.312; C -1.539 -1.173 -2.139; O -0.284 -1.473 -1.909; O -2.192 -1.684 -3.087; O -0.120 1.940 -1.781; O -1.527 -1.761 1.242; O -1.836 1.575 0.998; O 1.319 2.164 0.827; O 1.431 -2.096 0.674; O 2.273 0.150 -1.334; O 0.482 0.004 2.625; H 2.330 -0.519 -2.035; H 1.631 2.731 0.105; H -2.309 -1.907 0.686; H -0.124 -0.609 3.072; H -1.509 2.447 1.272; H -0.862 1.767 -2.383; H 1.938 -2.491 -0.053; H 2.104 1.993 1.371; H -1.096 -2.628 1.307; H -2.551 1.759 0.369; H 0.670 1.938 -2.346; H 0.326 0.862 3.049; H 2.082 -1.930 1.375; H 3.068 0.012 -0.794", "its_clusters_with_outer_waters": [{"hydrogen_bonds_given_to_the_outer_waters": 13, "hydrogen_bonds_taken_from_them": 9, "ωB97M-V_charge_on_them_e": 0.19, "B3LYP-D4_bonds_to_the_centre_Å": {"O of CO₃": [2.458, 2.6], "H₂O": [2.579, 2.616, 2.624, 2.635, 2.662, 2.665, 2.752]}, "ωB97M-V_chemical_potential_less_that_with_no_outer_waters_kJ_per_mol": -27.0}], "the_first_cluster's_B3LYP-D4_atoms_Å": "Ce 0.000 0.000 0.000; O -2.049 0.192 -1.589; C -1.575 -0.681 -2.426; O -0.473 -1.264 -2.055; O -2.130 -0.937 -3.535; O 0.417 2.036 -1.663; O -1.859 -1.581 0.941; O -1.583 1.828 0.897; O 1.786 1.983 0.674; O 1.038 -2.256 0.847; O 2.249 -0.474 -1.290; O 0.407 0.133 2.630; H 2.342 -1.443 -1.426; H 1.664 2.388 -0.205; H -2.749 -1.241 0.684; H -0.259 -0.409 3.125; H -1.102 2.400 1.534; H -0.430 2.489 -1.851; H 1.489 -2.723 0.108; H 2.681 1.571 0.677; H -1.807 -2.504 0.573; H -1.887 2.402 0.165; H 0.791 1.719 -2.523; H 0.292 1.064 2.914; H 1.752 -2.029 1.481; H 3.002 -0.210 -0.714; O 0.234 2.900 2.680; H 0.439 3.669 3.231; H 0.963 2.806 2.023; O 2.830 -1.064 2.629; H 2.007 -0.547 2.817; H 3.164 -1.376 3.483; O 1.736 0.852 -3.719; H 2.013 0.267 -2.982; H 1.126 0.314 -4.278; O 2.238 -3.257 -1.453; H 2.974 -3.885 -1.505; H 1.475 -3.673 -1.917; O -1.922 -3.494 -4.585; H -2.806 -3.886 -4.537; H -2.024 -2.585 -4.210; O -1.448 -1.569 3.627; H -1.732 -1.646 2.681; H -2.202 -1.177 4.091; O -0.269 -3.868 -2.342; H -0.337 -2.873 -2.266; H -0.772 -4.043 -3.166; O -4.176 -0.482 -0.077; H -4.466 0.297 0.420; H -3.518 -0.140 -0.731; O -1.774 -4.102 -0.064; H -1.321 -4.703 0.546; H -1.229 -4.114 -0.891; O -2.242 2.833 -1.645; H -2.380 1.870 -1.824; H -2.902 3.317 -2.161; O 4.000 0.386 0.659; H 4.946 0.580 0.723; H 3.760 -0.162 1.447; O -0.062 -0.517 -5.348; H -0.827 -0.728 -4.762; H 0.272 -1.380 -5.636"}], "run_times": ["a search by a learned potential (OrbMol-v2, with a cheap continuum), with single points by B3LYP-D4 in C-PCM water in PySCF, 4 runs (3 to 31 atoms): 18 to 846 s each on 8 vCPUs (AMD EPYC, Intel Xeon).", "relaxation of the likeliest forms by B3LYP-D4 in C-PCM water, in PySCF, 8 runs (23 to 31 atoms): 551 to 3,625 s each on 16 vCPUs (AMD EPYC, Intel Xeon).", "a search by a learned potential (OrbMol-v2, with a cheap continuum), with single points and forces by B3LYP-D4 in C-PCM water in PySCF, 3 runs (23 to 31 atoms): 680 to 2,866 s each on 8 vCPUs (AMD EPYC, Intel Xeon).", "a search by a learned potential (OrbMol-v2, with a cheap continuum and a closed-shell stand-in for the centre), with single points by B3LYP-D4 in C-PCM water in PySCF, 2 runs (28 to 32 atoms): 506 to 3,092 s each on 8 vCPUs (AMD EPYC).", "a search by a learned potential (OrbMol-v2, with a cheap continuum and a closed-shell stand-in for the centre), with single points and forces by B3LYP-D4 in C-PCM water in PySCF, 2 runs (28 to 29 atoms): 740 to 4,612 s each on 8 vCPUs (AMD EPYC).", "relaxation of the likeliest forms by B3LYP-D4 in C-PCM water, in PySCF (19 atoms): 372 s on 8 vCPUs (AMD EPYC).", "relaxation of the likeliest forms by B3LYP-D4 in C-PCM water, in PySCF, 2 runs (3 to 4 atoms): 17 to 41 s each on 4 vCPUs (AMD EPYC, Intel Xeon).", "vibrations by B3LYP-D4 in C-PCM water, in PySCF, 2 runs (3 to 4 atoms): 5 to 15 s each on 4 vCPUs (AMD EPYC, Intel Xeon).", "def2-TZVPD single points in PySCF, in four functionals in SMD water, and in ωB97M-V also in C-PCM and a vacuum, 15 runs (3 to 25 atoms): 11 to 1,900 s each on 4 vCPUs (AMD EPYC, Intel Xeon).", "def2-TZVPD single points in PySCF, in four functionals in SMD water, and in ωB97M-V also in C-PCM and a vacuum, 9 runs (26 to 29 atoms): 748 to 1,483 s each on 8 vCPUs (AMD EPYC, Intel Xeon).", "vibrations by B3LYP-D4 in C-PCM water, in PySCF, 3 runs (26 to 28 atoms): 1,016 to 1,226 s each on 32 vCPUs (AMD EPYC, Intel Xeon).", "vibrations by B3LYP-D4 in C-PCM water, in PySCF, 4 runs (22 to 25 atoms): 736 to 1,347 s each on 16 vCPUs (AMD EPYC).", "a search of outer waters by a learned potential (OrbMol-v2, with a cheap continuum), 8 runs (40 to 64 atoms): 610 to 1,706 s each on 32 vCPUs (AMD EPYC, Intel Xeon).", "relaxation with outer waters by B3LYP-D4 in C-PCM water, in PySCF, 10 runs (61 to 64 atoms): 1,302 to 2,727 s each on 32 vCPUs (AMD EPYC, Intel Xeon).", "a search of outer waters by a learned potential (OrbMol-v2, with a cheap continuum), with a closed-shell stand-in for the centre, 5 runs (61 to 64 atoms): 1,260 to 2,475 s each on 32 vCPUs (AMD EPYC, Intel Xeon).", "def2-TZVPD single points in PySCF, in three functionals in SMD water, 5 runs (61 to 64 atoms): 1,321 to 1,954 s each on 32 vCPUs (AMD EPYC, Intel Xeon).", "vibrations with outer waters by B3LYP-D4 in C-PCM water, in PySCF, 19 runs (40 to 62 atoms): 899 to 3,749 s each on 32 vCPUs (AMD EPYC, Intel Xeon).", "relaxation with outer waters by B3LYP-D4 in C-PCM water, in PySCF, 3 runs (40 atoms): 580 to 954 s each on 16 vCPUs (AMD EPYC, Intel Xeon).", "def2-TZVPD single points in PySCF, in three functionals in SMD water, 3 runs (40 atoms): 715 to 918 s each on 8 vCPUs (AMD EPYC, Intel Xeon)."]}